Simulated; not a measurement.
{"formula": "NdB3O6", "space_group": "C2/c", "property": "lattice thermal conductivity", "of": {"temperature_K": 300}, "method": {"name": "the phonons' Boltzmann equation with three-phonon, four-phonon and isotope scattering, and wave-like tunnelling between branches, on forces from r²SCAN", "program": "Our DFT code, phono3py 4.13 and FourPhonon 1.3, with our own scripts for the force constants", "known_error": "In our test of r²SCAN near 300 K on 44 crystals that are bonded in three dimensions, it lay typically 13% above single crystals' measured values and 50% above polycrystals', and one in ten was off by a factor of 2."}, "notes": ["The conductivity is a mean over directions, for the perfect lattice as it is at 0 K, whether or not that survives to this temperature.", "The force constants were fitted to the forces in 70 randomly displaced supercells, with Born charges found by perturbation theory in our DFT code with r²SCAN.", "The strongest bonds set the cubic forces' share, which says little of a loosely held atom.", "The carriers' medians are weighted by the heat that each mode carries, and that of the free path needn't be the product of the other two. These medians follow whichever modes still carry the heat, so more scattering can raise them.", "The carriers' speed along a direction is only its part that way, and the figures that name no direction are of the mean.", "Branches are counted from the lowest at each wavevector.", "The phonons' mesh has 350 wavevectors, and a listed mode's share of the heat is that of all its equivalent wavevectors together. The modes nearest Γ also stand for the longer waves that the mesh misses, so their shares, and those of the lowest frequencies, depend on the mesh.", "Tunnelling between branches is in the conductivity, and is left out of the shares of the heat and of the medians.", "The 4f levels of Nd, which scatter phonons and hold heat in a real crystal, are left out.", "An element's sites are numbered in the order in which the structure lists them.", "Wavevectors q are in the reciprocal axes of the conventional cell.", "Our tests of these vibrations against measurement had no crystal with a partly filled 4f shell in the core.", "The remaining notes are on the crystal's structure and ground state.", "A real form can lie above another if it is made at high pressure or temperature. DFT can also misrank two forms, as r²SCAN puts rutile above anatase, and hcp Co above bcc.", "Nd is calculated as trivalent, with its 4f electrons held in the core, so their moment and levels are left out. Its PAW file is pslibrary's, regenerated with an added f projector that was set by agreement with VASP.", "The gap in r²SCAN is usually too narrow, but the 4f levels that are left out, above all Pr's and Tb's, can really lie inside a wide gap, and make the real one narrower still."], "caution": "The crystal's structure or ground state is in some doubt; see the notes after the results.", "values": {"conductivity_W_per_m_K": 5.9, "conductivity_by_axis_W_per_m_K": {"a": 7.3, "b": 3.5, "c": 4.2}, "principal_conductivities_W_per_m_K": [3.5, 4.1, 10], "isotopically_pure_conductivity_W_per_m_K": 6.1, "conductivity_in_100_nm_grains_W_per_m_K": 4.7, "conductivity_by_axis_within_one_100_nm_grain_W_per_m_K": {"a": 5.8, "b": 2.7, "c": 3.1}, "frequency_below_which_heat_is_carried_in_100_nm_grains_cm-1": {"50%": 107, "90%": 639}, "percent_of_heat_by_the_lowest_three_branches_in_100_nm_grains": 52, "lattice_thermal_diffusivity_mm2_per_s": 2.6, "isochoric_heat_capacity_MJ_per_m3_K": 2.32, "heat_carriers": {"median_free_path_nm": 17, "median_speed_km_per_s": 3.5, "median_lifetime_ps": 5.0, "percent_of_heat_capacity_that_carries_half_the_heat": 1.8}, "heat_carriers_along_the_best_direction": {"median_speed_km_per_s": 3.1, "median_lifetime_ps": 2.9, "percent_of_heat_capacity_that_carries_half_the_heat": 3.4}, "heat_carriers_along_the_worst_direction": {"median_speed_km_per_s": 2.5, "median_lifetime_ps": 6.4, "percent_of_heat_capacity_that_carries_half_the_heat": 0.38}, "frequency_below_which_heat_is_carried_cm-1": {"50%": 85, "90%": 608}, "percent_of_heat_by_frequency_cm-1": {"0 to 100": 58, "100 to 200": 15, "200 to 300": 7, "300 to 400": 3, "400 to 500": 4, "500 to 600": 2, "600 to 700": 6, "over 700": 5}, "percent_of_heat_by_branch": {"1": 20, "2": 23, "3": 18, "4": 3, "5": 2, "6": 1, "7 to 60": 33}, "modes_that_carry_the_most_heat": [{"branch": 3, "at": "q = (1/5, 0, 0)", "equivalent_wavevectors": 2, "frequency_cm-1": 70, "speed_km_per_s": 7.4, "lifetime_ps": 16, "percent_of_heat": 3.4}, {"branch": 2, "at": "q = (1/5, 0, −1/7)", "equivalent_wavevectors": 2, "frequency_cm-1": 29, "speed_km_per_s": 4.4, "lifetime_ps": 37, "percent_of_heat": 2.6}, {"branch": 3, "at": "q = (0, 0, 1/7)", "equivalent_wavevectors": 2, "frequency_cm-1": 65, "speed_km_per_s": 7.0, "lifetime_ps": 13, "percent_of_heat": 2.4}, {"branch": 3, "at": "q = (1/5, 0, −1/7)", "equivalent_wavevectors": 2, "frequency_cm-1": 49, "speed_km_per_s": 6.0, "lifetime_ps": 18, "percent_of_heat": 2.3}, {"branch": 2, "at": "q = (1/5, 1/5, 0)", "equivalent_wavevectors": 4, "frequency_cm-1": 48, "speed_km_per_s": 3.7, "lifetime_ps": 23, "percent_of_heat": 2.1}, {"branch": 2, "at": "q = (0, 0, 1/7)", "equivalent_wavevectors": 2, "frequency_cm-1": 43, "speed_km_per_s": 4.9, "lifetime_ps": 22, "percent_of_heat": 2.0}, {"branch": 3, "at": "q = (0, 1/5, 0)", "equivalent_wavevectors": 2, "frequency_cm-1": 61, "speed_km_per_s": 7.0, "lifetime_ps": 8.7, "percent_of_heat": 1.7}, {"branch": 3, "at": "q = (1/5, 1/5, −1/7)", "equivalent_wavevectors": 4, "frequency_cm-1": 68, "speed_km_per_s": 5.7, "lifetime_ps": 6.5, "percent_of_heat": 1.4}], "heat_capacity_weighted_anharmonic_linewidth_percent_of_frequency": 1.6, "cubic_forces_at_classical_thermal_displacements_percent_of_harmonic": 12, "four_phonon_percent_of_heat_carrying_phonons_scattering": 10, "tunnelling_percent_of_conductivity": 7}, "structure": {"cell": {"a": 9.8, "b": 8.102, "c": 6.37, "beta": 126.56}, "sites": [["Nd", "4e", 0, 0.1984, 0.25], ["B", "4e", 0, 0.7791, 0.25], ["B", "8f", 0.2254, 0.433, 0.0839], ["O", "8f", 0.1022, 0.3123, 0.9926], ["O", "8f", 0.1056, 0.1118, 0.712], ["O", "8f", 0.2006, 0.4121, 0.5009]], "relaxed_in": "r²SCAN", "starting_structure": "a measured one from the Crystallography Open Database"}, "ground_state": {"method": "r²SCAN", "program": "our DFT code", "energy_above_hull_meV_per_atom": 11, "magnetic_order_without_4f_moments": "none"}, "notes_on_the_results": {"notes": ["The direction of the lowest principal value lies along b.", "The conductivity would be 11% higher without four-phonon scattering, and unchanged in the relaxation-time approximation.", "Our own correction for the longest sound waves, which phono3py's mesh samples poorly, gives 12% of the conductivity.", "The grains' walls are taken to scatter every phonon. The conductivity in grains includes 0.42 W/(m K) of tunnelling, which was calculated again with the walls' scattering added to the modes' widths. The values by axis within one grain include tunnelling.", "Tunnelling isn't calculated again for the mean values without four-phonon scattering and with one isotope of each element, but is held at 0.41 W/(m K).", "By the fitted force constants, the lowest optical mode at Γ is 108 cm⁻¹, moving the atoms mostly along c, with 78% of its kinetic energy on Nd and 19% on O (11% on O2); and the lowest mode of the waves that double the cell, at the zone-boundary point q = (1, 0, 0), is 54 cm⁻¹, moving the atoms mostly along a, with 48% of its kinetic energy on O (19% on O2 and 18% on O3) and 48% on Nd. A mode can be low because its atoms are heavy, so these shares needn't show which atom is held most loosely.", "A separate calculation of its harmonic spectrum, by frozen waves, found no imaginary mode at its own wavevectors.", "The remaining notes are on the crystal's structure and ground state.", "The crystal lies 11 meV per atom above another structure of this formula, one from the Materials Project in space group Pnma."]}, "run_times": {"this_property": ["Drawing of randomly displaced supercells: 2 s on 4 vCPUs (AMD EPYC).", "Our DFT code, r²SCAN single point, 68 runs: from 6 s (80 atoms, 4 k-points) to 29 s (80 atoms, 2×2×2 k-mesh) on 16 vCPUs (AMD EPYC), summing to 13 min.", "Our DFT code, r²SCAN single point, 6 runs (60 atoms, 4 k-points): 7 to 15 s each on 4 vCPUs (AMD EPYC), summing to 72 s.", "Our DFT code, r²SCAN DFPT permittivity and Born charges with their ground state (20 atoms, 48 k-points): 57 s on 16 vCPUs (AMD EPYC).", "phono3py and FourPhonon, phonon Boltzmann transport with three-phonon scattering and randomly sampled four-phonon processes, after a fit of force constants to given forces (20 atoms, 350 three-phonon q-points): 17 min on 16 vCPUs (AMD EPYC).", "Together these used 8.2 vCPU-hours."]}}